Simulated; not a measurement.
{"formula": "TlAlTiO4", "space_group": "Imm2", "property": "spin–orbit splittings at the band edges", "method": {"name": "r²SCAN with spin–orbit coupling", "program": "dft", "known_error": "In our tests on 11 semiconductors with no atom heavier than tellurium, r²SCAN's split-off energies were typically 5% under the measured ones (in Carrier and Wei, arXiv:cond-mat/0403409), while its gaps are usually too narrow, and its spin splittings have had only one test against measurement (Sakano et al., arXiv:1205.3005)."}, "notes": ["The bands, and so the gap, were made self-consistent with spin–orbit coupling, with no atom moved.", "Coordinates of k are in the reciprocal axes of the conventional cell.", "The remaining notes are on the crystal's structure and ground state.", "In a wide-gap oxide of Ti, V, Nb, Ta, Mo or W, the gap in r²SCAN is typically 0 to 15% below the measured edge of absorption, by our tests.", "With spin–orbit coupling a gap in r²SCAN is usually too narrow, so it needn't be nearer the real one than the gap without."], "values": {"r²SCAN_gap_without_the_coupling_eV": 3.58, "r²SCAN_gap_with_the_coupling_eV": 3.38, "valence_top_at": "zone-boundary point k = (0, 0.5, 0.5)", "conduction_bottom_at": "zone-boundary point k = (0, 0, 1)", "valence_spin_splitting_meV": 0, "valence_spin_splitting_coefficient_α_eV_Å": "under 0.05", "conduction_spin_splitting_meV": 0, "conduction_spin_splitting_coefficient_α_eV_Å": "under 0.05"}, "structure": {"cell": {"a": 5.708, "b": 8.396, "c": 9.946}, "sites": [["Tl", "2a", 0, 0, 0], ["Tl", "2b", 0, 0.5, 0.1586], ["Al", "4d", 0, 0.1939, 0.395], ["Ti", "4d", 0, 0.2845, 0.7393], ["O", "2a", 0, 0, 0.3461], ["O", "2b", 0, 0.5, 0.7422], ["O", "4d", 0, 0.2187, 0.5698], ["O", "8e", 0.2457, 0.2978, 0.3267]], "relaxed_in": "r²SCAN", "starting_structure": "a calculated one, made by putting other elements into a structure from the Materials Project or the Crystallography Open Database and relaxing it with the learned potential PET-OMat"}, "ground_state": {"method": "r²SCAN", "program": "dft", "energy_above_hull_meV_per_atom": 49, "magnetic_order": "none"}, "notes_on_the_results": {"notes": ["Without the coupling, neither edge is a threefold level that lies clear of the other bands, so no split-off energy is given.", "Spins at the valence edge: the band's two branches lie within 1 meV of each other. Near the zone-boundary point k = (0, 0.5, 0.5) they have no splitting that is linear in k, or one with a coefficient under 0.05 eV Å. The fit gives about 0.009, which is too small to be resolved here.", "Spins at the conduction edge: the band's two branches lie within 1 meV of each other. Near the zone-boundary point k = (0, 0, 1) they have no splitting that is linear in k, or one with a coefficient under 0.05 eV Å. The fit gives about 0.038, which is too small to be resolved here."]}, "run_times": {"this_property": ["r²SCAN+SOC single point with band energies (14 atoms, 45 k-points, with a search for the band edges over many further k-points): 26 s on 16 vCPUs (Intel Xeon)."]}}